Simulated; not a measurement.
{"formula": "TiNiP2", "space_group": "P4/nmm", "property": "Bader charges", "method": {"name": "r²SCAN, with Bader's analysis of the density", "program": "our DFT code", "known_error": "In our tests on over 100 crystals, our DFT code's and VASP's mean charges of an element differed by 0.01 e in the median, and by about 0.3 e at most, in perchlorates, where our DFT code's match a calculation with all the electrons."}, "notes": ["Sites are numbered by element in the order of the structure's list, and are given only where an element's atoms differ by 0.05 e or more.", "A Bader charge is not an oxidation state: in a salt it's usually smaller, and in an alloy it also counts how the atoms share the space.", "Our own script averages the atoms' charges, and gives any maximum of the density on a bond between two like atoms of a non-metal or metalloid to those atoms.", "Electrons between the atoms, as in an electride, count as an atom's unless the density has a maximum there."], "structure": {"origin_choice": 2, "cell": {"a": 3.49, "c": 8.527}, "sites": [["Ti", "2c", 0.25, 0.25, 0.2782], ["Ni", "2a", 0.75, 0.25, 0], ["P", "2b", 0.75, 0.25, 0.5], ["P", "2c", 0.25, 0.25, 0.8351]], "relaxed_in": "r²SCAN", "starting_structure": "a calculated one from the Alexandria database"}, "values": {"mean_charges_e": {"Ti": 1.51, "Ni": 0.03, "P": -0.77}, "charges_of_unlike_sites_e": {"P1": -0.61, "P2": -0.93}, "mean_basin_volumes_Å3": {"Ti": 9.4, "Ni": 10.2, "P": 16.2}}, "ground_state": {"method": "r²SCAN", "program": "our DFT code", "energy_above_hull_meV_per_atom": 74, "magnetic_order": "none"}, "notes_on_the_results": {"notes": ["The remaining notes are on the crystal's structure and ground state.", "Another structure of this formula, one from Alexandria in space group Pnma, lies 14 meV per atom below the crystal."]}, "run_times": {"this_property": ["Our DFT code, r²SCAN single point with Bader charges (8 atoms, 784 k-points): 39 s on 4 vCPUs (Intel Xeon)."]}}